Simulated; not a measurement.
{"formula": "Na3OCl", "space_group": "Pm-3m", "property": "point defect", "of": {"defect": "C on O's site"}, "method": {"name": "r²SCAN supercell at one k-point, searched from several starting structures in PBEsol, corrected for its size, and set against HSE06's band edges", "program": "VASP 6.6.1, with our DFT code for the band edges and the permittivity, and pydefect 0.10.1 for the correction", "known_error": "Twenty-four acceptors' levels were 0.26 eV from measured ones on average, and mostly too deep; formation energies were 0.5 eV off for Schottky and Frenkel pairs, nearly all in halides, and a like calculation of neutral oxygen vacancies was 0.8 eV off."}, "notes": ["Each charge's spin was chosen at a k-point that splits degenerate levels, and in PBEsol unless another came close there, so a higher one may be the true one. Only the nearest neighbours are listed, so longer bonds may be left out.", "The remaining notes are on the crystal's structure and ground state.", "The gap in r²SCAN is typically 20 to 30% too narrow, by our tests."], "caution": "Some of these results are doubtful; see the notes after them.", "values": {"stable_charges": null, "transition_levels": null, "formation_energy_with_fermi_level_at_valence_band_top_eV": null, "formation_energy_with_fermi_level_in_mid_gap_eV": null}, "structure": {"cell": {"a": 4.466}, "sites": [["Na", "3c", 0, 0.5, 0.5], ["O", "1b", 0.5, 0.5, 0.5], ["Cl", "1a", 0, 0, 0]], "relaxed_in": "r²SCAN", "starting_structure": "a measured one from the Crystallography Open Database"}, "ground_state": {"method": "r²SCAN", "program": "our DFT code", "energy_above_hull_meV_per_atom": 7, "magnetic_order": "none"}, "notes_on_the_results": {"notes": ["Charges from +2 to −2 were calculated, in a supercell of 50 atoms whose images lie 10.0 Å apart. There, at one mean-value k-point, away from Γ, VASP relaxed 18 defect structures with PBEsol, and then, with r²SCAN, the best at each charge that the defect held. A relaxation stops, often at its first step in the second functional, once it is predicted to gain under 4 meV more in the first or 8 meV in the second, and that gain is counted. One that runs out of steps may have up to 50 meV left. The size correction (after Kumagai and Oba) uses a static permittivity of 14.5.", "The band edges are HSE06's, by our DFT code, 3.6 eV apart. Aligned by the mean electrostatic potential, HSE06's valence-band top lies 0.78 eV below r²SCAN's, and its conduction-band bottom 0.09 eV above r²SCAN's, whose gap is 2.71 eV with the supercell's settings. Unless it is said below, a deep level stays put while those edges move, so its depth changes by that edge's shift.", "The defect's levels aren't settled, since at a charge of +2 the whole cell rearranged. Started from the same rearrangement, the perfect supercell gains nothing that matters in PBEsol, so the rearrangement is the defect's own, and reaches too far for this cell.", "The study goes on without counting those runs of the defect, so none of the numbers below is settled. As the Fermi level rises through the gap, the defect's charge goes from +1 to 0, then −1. (+1/0) lies 1.59 eV above the valence-band top and 1.99 eV below the conduction-band bottom. (0/−1) lies 3.40 eV above the valence-band top and 0.18 eV below the conduction-band bottom.", "At a charge of −1, with one unpaired electron and 82% of the atoms' spin on one C, it has 6 Na at 2.32 to 2.35 Å, where O had 6 Na at 2.23 Å. At a charge of 0, with two unpaired electrons and 83% of the atoms' spin on one C, it has 6 Na at 2.37 Å, where O had 6 Na at 2.23 Å. At a charge of +1, with one unpaired electron and 76% of the atoms' spin on one C, it has 6 Na at 2.41 Å, where O had 6 Na at 2.23 Å.", "Formation energy, not settled: 4.53 eV with the Fermi level in mid-gap (2.94 eV at the valence-band top and 4.35 eV at the conduction-band bottom), under the conditions of growth that favour the defect most, with chemical potentials, counted from the elements at 0 K, of 0.00 eV for C and −4.07 eV for O, in equilibrium with elemental C, elemental Na and solid Na₂O from the Materials Project. These energies put the crystal 7 meV per atom above its competing phases of other formulas, which is within the functional's error, so it is taken as level with them, which narrows the chemical potentials' range or fixes them.", "At a charge of +1 the defect can capture an electron from the conduction-band bottom, which frees 1.99 eV. Its luminescence isn't settled, since its levels aren't, so these numbers are only for information. The atoms then move, by 3.9 amu^½ Å in mass-weighted distance, and give 1.11 eV to phonons, so the emission peaks at 0.88 eV. Of that relaxation, 0.63 eV is the correction for the cell's size, mostly for the ions' polarisation beyond it. The motion and its forces are only those within the cell. By the forces that set off that motion, the phonons' mean energy is 25 meV, and so the Huang–Rhys factor is 44. That makes the band 0.40 eV wide at half its height in the cold, and 0.59 eV at 300 K. The two states' parabolas cross 0.17 eV up, which is the classical barrier to capture without light. Any error in HSE06's gap passes into these energies.", "At a charge of +2 and 0 at least one starting structure didn't settle, or rearranged the whole cell, and is left out.", "These further numbers aren't settled. Another state at a charge of +2 isn't counted, since the whole cell rearranged. If it is counted, then by r²SCAN's own states, at +2, +1, 0, −1 and −2, (+2/0) lies 1.46 eV below the conduction-band bottom. The formation energy in mid-gap is then 3.87 eV, under the conditions of growth that favour the defect most.", "Another form of this crystal is 3 meV per atom lower, so this one may be unstable to a distortion that this supercell can't hold."]}, "run_times": {"this_property": ["Our DFT code, r²SCAN single point, 2 runs (5 atoms): 3 s (500 k-points) and 4 s (5×5×5 k-mesh) on 4 vCPUs (Intel Xeon).", "Our DFT code, HSE06 single point with band energies (5 atoms, 5×5×5 k-mesh, bands at 2 k-points): 6 s on 16 vCPUs (AMD EPYC).", "Our DFT code, r²SCAN single point with band energies (5 atoms, 256 k-points, bands at 4 k-points): 5 s on 4 vCPUs (Intel Xeon).", "Our DFT code, r²SCAN DFPT Γ-point phonons, permittivity and Born charges with their ground state (5 atoms, 256 k-points, further k-points of its own for the field's response): 31 s on 4 vCPUs (AMD EPYC).", "pydefect, finite-size charge corrections, 20 runs: 2 to 4 s each on 4 vCPUs, summing to 54 s.", "Its runs, timed or not, include those on the perfect crystal, and any on an element, but not those behind its hull of competing phases."]}}